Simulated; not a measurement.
{"formula": "Ta4WIr5", "space_group": "P4/mmm", "property": "optical response and colour of a metal", "method": {"name": "r²SCAN", "program": "dft", "known_error": "In our tests on 21 metals, its reflectance near 633 nm missed the measured one by 4 percentage points in the median, but by 19 to 28 in copper, TiN and AuAl₂, and in an earlier test by 38 in VN."}, "notes": ["The spectrum is that of independent particles, without local fields or spin–orbit coupling. The free electrons' damping isn't calculated, but taken as 0.1 eV. The transitions between bands are smeared by 0.1 eV, and their lifetimes, which would smooth peaks and dips, are left out.", "A reflectance is a flat surface's at normal incidence, and the colour is that of its mirror reflection in daylight. They and ε are means over polarisations. The film is free-standing and has that mean ε, and the sunlight is AM1.5G. The sphere is far smaller than the wavelength, and a value for a range is a mean over photon energy.", "The lowest plasmon is taken as the first energy at which ε₁ rises through zero with an ε₂ under 2, or under 5 if that zero is sharp. The strongest peak of energy loss can lie far higher. Over 8 eV ε₁ often grazes zero, so the plasmon can be many eV wide, and another zero could have counted. Its energy hasn't been tested against measurement."], "values": {"unscreened_plasma_energy_of_free_electrons_eV": 7.23, "least_unscreened_plasma_energy_over_polarisations_eV": 6.47, "polarisation_of_plasmon_and_onset": "across c", "lowest_plasmon_eV": 14.64, "interband_onset_eV": null, "reflectance_percent": {"450 nm": 57, "550 nm": 51, "633 nm": 46, "650 nm": 44}, "permittivity_at_633_nm": {"ε1": 13, "ε2": 17}, "interband_ε2": {"0.5 eV": 31, "0.75 eV": 20, "1 eV": 10, "1.25 eV": 7.2, "1.5 eV": 7.0, "2 eV": 17, "3 eV": 24, "5 eV": 14}, "colour_CIELAB": {"L*": 77, "a*": -2, "b*": -6, "C*": 6}, "sunlight_absorbed_by_an_opaque_piece_percent": 39, "daylight_through_a_10_nm_film_percent": 18, "width_of_hyperbolic_range_eV": 0.0, "absorption_of_a_small_sphere_in_water_um2_per_um3": {"400 to 700 nm": 8.3, "700 to 1350 nm": 8.0}, "mean_interband_ε2_from_800_to_2500_nm": 13}, "structure": {"cell": {"a": 2.841, "c": 19.36}, "sites": [["Ta", "2g", 0, 0, 0.1998], ["Ta", "2g", 0, 0, 0.3998], ["W", "1a", 0, 0, 0], ["Ir", "1d", 0.5, 0.5, 0.5], ["Ir", "2h", 0.5, 0.5, 0.0967], ["Ir", "2h", 0.5, 0.5, 0.2999]], "relaxed_in": "r²SCAN", "starting_structure": "a calculated one from the Alexandria database"}, "ground_state": {"method": "r²SCAN", "program": "dft", "energy_above_hull_meV_per_atom": 39, "magnetic_order": "none"}, "notes_on_the_results": {"notes": ["The free electrons' plasma energy is 7.23 eV (7.6 across c and 6.5 along c). The plasmon is given for light polarised across c, where the crystal conducts best. That polarisation's ε₁ first rises through zero at 1.54 eV, but with an ε₂ of 8.9 that is too damped to count as a plasmon. The lowest zero that is sharp, or has little loss, is the plasmon at 14.64 eV.", "Up to 8 eV, the mean ε₂ of the transitions between bands has a local peak of 30 at 2.6 eV. For light polarised across c, the ε₂ of the transitions between bands is already over 1 at 0.3 eV, the lowest energy that is looked at, so no onset is given. A clear window, in which it stays under 1 just above the plasmon, is looked for only where the plasmon lies under 5 eV.", "At 633 nm, depending on the polarisation, it reflects 48% across c and 42% along c, a contrast of 6 points.", "Between 0.5 and 5 eV, a small sphere of it in water absorbs with its most prominent peak at 1.48 eV, where its cross-section for each volume is 19 μm² per μm³ and ε is −3.0 + 7.7i for the polarisation that absorbs most. By 5 eV that cross-section has risen further, to 38. The sphere's plasmon needs ε₁ near −3.5 and a small ε₂.", "From 2.74 eV to 5.03 eV, ε₁ is negative for one polarisation and positive for another. But to count as hyperbolic it has to be larger in size than ε₂ in both, and no such range is 0.05 eV wide. Within that stretch it comes nearest at 4.44 eV, where ε is −4.7 + 13i across c and 3.8 + 16i along c."]}, "run_times": {"this_property": ["r²SCAN single point with independent-particle optics (10 atoms, 484 k-points, 242-point k-mesh for the optics, 178 bands, k·p interpolation between the k-points): 2.0 min on 4 vCPUs (AMD EPYC)."]}}